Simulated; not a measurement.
{"material": "amorphous SiO₂/largely crystalline HfO₂ with an oxide layer of 75% Sc and 25% Gd", "family": "dipole layers between amorphous silica and largely crystalline hafnia", "design": {"dopant": "Sc", "codopant": "Gd", "share": 25}, "added_cations_1e14_per_cm2": {"Gd": 1.81, "Sc": 5.44}, "method": "Learned potentials made this structure. NEP89 quenched the two films, and PET-MAD relaxed them, and then, with every mass set to 25 u, melted the middle of the stack at 5000 K, held it at 3200 K for 4.5 ps, cooled it to 1400 K in 9 ps and then to 100 K, and relaxed it. r²SCAN in VASP at 420 eV (PAW, Γ point, dipole correction) then relaxed it for up to 12 steps, towards 0.12 eV/Å. Atoms tagged 0 stayed where the potentials put them, and those tagged 2 moved as one body. A threshold shift is the vacuum step of a blank, which is the same stack with a layer of HfO₂, less this stack's. The learned potential is poor for open 4f shells, so it melted Y in place of Gd, and only the DFT relaxation tells the two apart. There Gd is trivalent, with its 4f electrons held in the core, so their levels are left out of the gap. Our DFT code has no PAW file of Eu, Gd or Yb with 4f in the core, so VASP calculated these cells. The undoped ones are our DFT code's.", "check_against_measurements": "This method missed its check: for six elements, differences between mean shifts were 0.32 V off, where 0.25 was allowed and predicting no change gives 0.44. That supports a large change's direction, and not its size. The other quantities are unchecked. Measured with Gd alone, in other stacks: about −0.35 V from a cap of unknown dose, though +0.11 V without the gate's silicon overlayer (Caraveo-Frescas et al., Applied Physics Letters, 2012). Measured with Sc alone, in other stacks: −0.05 V for a whole film of its oxide, with fixed charge taken out (Adachi et al., ECS Transactions 11(4), 157, 2007).", "limits": "There is no silicon channel, gate metal or fixed charge, and the layer was put at the interface by hand. The potentials have no explicit long-range electrostatics. PET-MAD's energies favour large dipoles more than r²SCAN's do, so it probably exaggerates differences between layers. The slab's free faces can set its gap. The melt's height is fixed by an assumed volume for each oxide, which the added thickness mostly repeats.", "note": "This is one small glass. Its step scatters from glass to glass by 0.6 to 1.2 V, depending on the layer, so only the mean of many is a prediction. A state's shares are of its weight inside VASP's PAW spheres, and another division would give other shares.", "zero_of_the_shifts": "The blank only adds HfO₂ to HfO₂, which should shift nothing, yet its vacuum step lies 0.26 ± 0.05 V from that of the stack with no layer, for an unknown cause. So the zero of these shifts is unsure by about that much, and those from the blank were mostly more negative than the measured ones.", "threshold_shift_of_all_cells_V": {"mean": -0.302, "standard_error": 0.073, "cells": 128, "mean_from_the_stack_with_no_layer": -0.037}, "r2SCAN": {"vacuum_step_hafnia_less_silica_eV": -0.976, "slab_gap_eV": 4.164, "highest_filled_state_shares": {"Si": 0.0, "O": 0.93, "Hf": 0.06, "Sc": 0.0, "Gd": 0.01}, "lowest_empty_state_shares": {"Si": 0.0, "O": 0.14, "Hf": 0.86, "Sc": 0.0, "Gd": 0.0}, "threshold_shift_V": -0.291, "largest_force_left_eV_per_angstrom": 0.249, "dopants": {"Gd": {"effective_coordination_number": 5.23, "oxygen_bond_angstrom": 2.291, "share_of_its_oxygens_on_Si": 0.3, "share_of_its_oxygens_on_Hf": 0.5}, "Sc": {"effective_coordination_number": 4.82, "oxygen_bond_angstrom": 2.077, "share_of_its_oxygens_on_Si": 0.33, "share_of_its_oxygens_on_Hf": 0.54}}, "Si_O_Si_bridges": 44, "oxygens_on_one_Si": 8, "O_O_bonds": 0}, "structure_from_the_learned_potentials": {"cell_angstrom": [10.5, 10.5, 29.0], "elements": "Si O Si O O O O O O Si O O Si O O O Si O O O Si O O O Si O O O O O Si O Si Si Si Si Si Si O O O O O Si Si O O O Si O O Si O Si Si O O Si O Si O O O O Si O O O O O Si O O O O Hf O O O O Hf O O Hf O Hf Hf O O O O O Hf O Hf O Hf O Hf Hf Hf O Hf O Hf O Hf O Hf O O Hf O O Hf O Hf O O O O O O Hf Hf Hf Hf O O O O Hf O O O O O O O O O Hf O O Sc O O Sc O O O Sc Gd O O Gd O O O Sc O Sc Sc O", "tags": "11010110011110111000000011111010111100011100100100101001100110111001000112222112122212121111211211121212221122211211221112111221122222221111221211111111111111111111", "positions_angstrom": [[0.298, 4.722, 13.386], [7.714, 9.12, 13.538], [9.562, 9.841, 6.576], [10.01, 8.161, 11.91], [8.583, 8.67, 5.968], [0.475, 3.258, 12.627], [2.44, 1.715, 12.124], [3.155, 3.699, 8.131], [9.185, 4.072, 5.871], [3.739, 5.46, 11.584], [2.79, 0.2, 10.045], [0.628, 10.426, 11.485], [8.136, 8.165, 9.622], [2.905, 9.26, 7.863], [4.051, 8.484, 10.258], [6.12, 3.038, 10.401], [2.815, 9.186, 9.452], [1.441, 1.63, 7.566], [7.373, 2.01, 6.05], [2.531, 6.176, 7.581], [7.741, 3.559, 6.502], [5.068, 5.57, 7.86], [2.299, 7.861, 5.64], [6.284, 1.317, 8.322], [2.235, 0.237, 11.571], [1.381, 2.966, 9.945], [9.407, 9.196, 9.623], [5.165, 5.183, 12.25], [5.679, 6.874, 18.021], [8.574, 0.166, 7.592], [7.0, 8.286, 12.404], [7.752, 3.458, 8.157], [3.937, 8.312, 11.891], [7.058, 2.438, 9.203], [7.21, 2.392, 11.517], [6.418, 1.426, 14.118], [7.122, 0.737, 7.065], [2.515, 6.272, 5.963], [0.587, 4.054, 7.586], [3.802, 8.771, 16.096], [6.555, 1.268, 12.487], [3.65, 5.595, 9.968], [2.121, 0.061, 5.662], [1.067, 1.28, 5.997], [9.256, 6.738, 11.669], [4.037, 5.784, 5.486], [10.129, 0.573, 5.663], [1.421, 8.476, 9.955], [3.575, 5.255, 8.415], [0.416, 9.106, 7.087], [7.927, 3.52, 12.387], [7.108, 8.424, 6.666], [10.328, 5.67, 12.154], [5.492, 5.781, 6.3], [1.964, 9.177, 6.537], [7.158, 8.652, 10.829], [5.384, 8.275, 12.668], [1.657, 3.068, 8.303], [7.347, 8.009, 8.226], [1.719, 3.058, 11.548], [8.779, 6.718, 10.111], [6.373, 9.893, 6.507], [3.205, 6.902, 12.172], [2.674, 4.292, 11.896], [0.111, 9.093, 10.71], [0.985, 2.749, 5.288], [1.237, 5.369, 5.415], [8.128, 1.781, 10.284], [6.233, 7.219, 6.034], [6.572, 4.59, 5.974], [0.334, 4.105, 5.985], [7.798, 6.744, 12.508], [7.61, 8.722, 16.206], [2.262, 8.23, 21.891], [0.499, 3.297, 23.706], [4.011, 7.116, 22.178], [5.756, 5.71, 21.692], [2.148, 1.122, 17.819], [3.933, 1.583, 19.998], [7.515, 0.49, 23.643], [3.968, 8.126, 18.073], [4.007, 3.301, 23.705], [0.505, 0.488, 23.649], [4.005, 1.865, 22.18], [3.027, 9.581, 12.44], [0.511, 7.114, 22.185], [9.044, 5.516, 19.622], [7.503, 3.299, 23.702], [9.625, 3.832, 18.759], [1.572, 5.072, 14.311], [0.512, 9.576, 20.1], [0.702, 3.102, 16.239], [9.253, 4.449, 23.279], [2.002, 3.884, 18.436], [5.78, 5.527, 19.566], [2.249, 0.453, 21.694], [9.279, 10.468, 19.615], [5.272, 0.497, 14.748], [0.462, 2.449, 18.196], [2.253, 4.448, 23.28], [2.156, 0.024, 19.618], [5.755, 2.981, 21.884], [0.382, 7.603, 17.679], [4.003, 5.74, 23.646], [0.501, 1.863, 22.177], [4.017, 8.548, 23.706], [7.406, 8.155, 18.176], [0.496, 6.45, 19.714], [5.756, 4.45, 23.274], [7.51, 8.549, 23.704], [5.761, 8.233, 21.883], [1.912, 4.721, 16.265], [4.078, 4.332, 19.814], [9.254, 5.709, 21.699], [2.412, 5.545, 19.575], [5.686, 9.413, 17.772], [9.264, 9.701, 23.275], [9.264, 8.231, 21.891], [7.427, 4.347, 19.899], [3.971, 9.538, 19.581], [7.453, 6.901, 20.051], [0.516, 8.546, 23.712], [7.513, 1.535, 20.045], [5.71, 0.27, 19.497], [4.064, 2.908, 18.367], [7.506, 1.865, 22.173], [5.764, 9.698, 23.275], [8.599, 6.413, 17.832], [7.396, 9.571, 19.652], [5.758, 0.456, 21.692], [7.502, 5.742, 23.652], [7.511, 7.116, 22.179], [4.008, 0.49, 23.648], [2.252, 2.977, 21.894], [9.259, 0.456, 21.688], [2.247, 5.705, 21.696], [1.954, 8.945, 18.015], [9.349, 1.218, 17.98], [2.586, 6.411, 17.703], [8.016, 3.501, 16.504], [0.505, 5.738, 23.656], [2.262, 9.699, 23.28], [0.617, 1.629, 20.043], [9.253, 2.983, 21.886], [9.024, 9.61, 15.021], [0.079, 0.481, 14.993], [0.223, 8.554, 15.925], [7.622, 2.834, 18.5], [5.686, 1.641, 18.038], [9.503, 4.574, 14.359], [0.25, 5.84, 16.666], [6.789, 4.878, 13.252], [1.834, 10.057, 16.037], [6.855, 5.558, 15.179], [3.794, 3.804, 16.442], [9.513, 2.36, 14.949], [6.116, 3.021, 14.366], [5.822, 4.082, 18.065], [7.846, 0.978, 14.822], [8.731, 5.32, 16.104], [9.382, 8.795, 18.341], [5.895, 4.062, 16.049], [5.689, 9.364, 15.692], [3.941, 6.879, 19.984]]}, "structure_after_r2SCAN": {"cell_angstrom": [10.5, 10.5, 29.0], "elements": "Si O Si O O O O O O Si O O Si O O O Si O O O Si O O O Si O O O O O Si O Si Si Si Si Si Si O O O O O Si Si O O O Si O O Si O Si Si O O Si O Si O O O O Si O O O O O Si O O O O Hf O O O O Hf O O Hf O Hf Hf O O O O O Hf O Hf O Hf O Hf Hf Hf O Hf O Hf O Hf O Hf O O Hf O O Hf O Hf O O O O O O Hf Hf Hf Hf O O O O Hf O O O O O O O O O Hf O O Sc O O Sc O O O Sc Gd O O Gd O O O Sc O Sc Sc O", "tags": "11010110011110111000000011111010111100011100100100101001100110111001000112222112122212121111211211121212221122211211221112111221122222221111221211111111111111111111", "positions_angstrom": [[-0.102, 4.728, 13.314], [7.747, 9.264, 13.325], [9.562, 9.841, 6.576], [10.017, 8.122, 11.871], [8.583, 8.67, 5.968], [0.296, 3.284, 12.598], [2.335, 1.788, 12.112], [3.155, 3.699, 8.131], [9.185, 4.072, 5.871], [3.624, 5.51, 11.57], [2.747, 0.251, 10.021], [0.584, 10.453, 11.476], [8.08, 8.242, 9.617], [2.905, 9.26, 7.863], [4.011, 8.518, 10.257], [6.047, 3.123, 10.355], [2.784, 9.226, 9.448], [1.441, 1.63, 7.566], [7.373, 2.01, 6.05], [2.531, 6.176, 7.581], [7.741, 3.559, 6.502], [5.068, 5.57, 7.86], [2.299, 7.861, 5.64], [6.284, 1.317, 8.322], [2.183, 0.307, 11.545], [1.337, 3.012, 9.939], [9.357, 9.258, 9.644], [5.086, 5.238, 12.144], [4.931, 6.995, 17.884], [8.574, 0.166, 7.592], [6.906, 8.37, 12.344], [7.752, 3.458, 8.157], [3.864, 8.364, 11.886], [7.02, 2.458, 9.214], [6.884, 2.264, 11.54], [5.663, 1.511, 14.005], [7.122, 0.737, 7.065], [2.515, 6.272, 5.963], [0.587, 4.054, 7.586], [3.102, 8.869, 16.012], [5.928, 1.256, 12.382], [3.549, 5.625, 9.956], [2.121, 0.061, 5.662], [1.067, 1.28, 5.997], [9.129, 6.791, 11.618], [4.037, 5.784, 5.486], [10.129, 0.573, 5.663], [1.38, 8.526, 9.926], [3.575, 5.255, 8.415], [0.416, 9.106, 7.087], [7.664, 3.172, 12.618], [7.108, 8.424, 6.666], [10.055, 5.566, 11.973], [5.492, 5.781, 6.3], [1.964, 9.177, 6.537], [7.037, 8.72, 10.763], [5.304, 8.362, 12.671], [1.657, 3.068, 8.303], [7.347, 8.009, 8.226], [1.588, 3.133, 11.568], [8.675, 6.782, 10.066], [6.373, 9.893, 6.507], [3.129, 6.957, 12.176], [2.537, 4.375, 11.932], [0.076, 9.115, 10.71], [0.985, 2.749, 5.288], [1.237, 5.369, 5.415], [7.915, 1.682, 10.377], [6.233, 7.219, 6.034], [6.572, 4.59, 5.974], [0.334, 4.105, 5.985], [7.671, 6.827, 12.454], [6.741, 8.769, 16.034], [1.473, 8.372, 21.717], [-0.29, 3.438, 23.532], [3.222, 7.258, 22.004], [4.968, 5.852, 21.518], [1.337, 1.246, 17.661], [3.154, 1.738, 19.83], [6.726, 0.632, 23.469], [3.228, 8.246, 17.984], [3.218, 3.442, 23.531], [-0.283, 0.629, 23.475], [3.216, 2.007, 22.006], [2.958, 9.637, 12.402], [-0.278, 7.255, 22.011], [8.29, 5.662, 19.474], [6.714, 3.441, 23.528], [8.895, 4.041, 18.528], [1.077, 5.226, 14.282], [-0.293, 9.71, 19.87], [-0.124, 3.36, 16.116], [8.464, 4.591, 23.105], [1.248, 3.998, 18.318], [5.037, 5.649, 19.408], [1.46, 0.595, 21.52], [8.475, 10.639, 19.452], [4.417, 0.662, 14.56], [-0.305, 2.587, 18.01], [1.464, 4.59, 23.106], [1.375, 0.168, 19.463], [4.966, 3.123, 21.71], [-0.387, 7.816, 17.628], [3.215, 5.882, 23.472], [-0.288, 2.005, 22.003], [3.228, 8.69, 23.532], [6.634, 8.286, 18.034], [-0.258, 6.612, 19.582], [4.967, 4.592, 23.1], [6.722, 8.691, 23.53], [4.973, 8.375, 21.709], [1.234, 4.878, 16.227], [3.343, 4.486, 19.634], [8.465, 5.851, 21.525], [1.67, 5.666, 19.436], [4.929, 9.544, 17.714], [8.475, 9.843, 23.101], [8.476, 8.373, 21.717], [6.692, 4.492, 19.739], [3.192, 9.695, 19.465], [6.695, 7.038, 19.881], [-0.273, 8.688, 23.538], [6.725, 1.667, 19.896], [4.934, 0.405, 19.366], [3.357, 3.062, 18.204], [6.717, 2.007, 21.999], [4.975, 9.84, 23.101], [7.907, 6.588, 17.695], [6.634, 9.704, 19.52], [4.97, 0.598, 21.518], [6.713, 5.884, 23.478], [6.722, 7.258, 22.005], [3.219, 0.632, 23.474], [1.463, 3.119, 21.72], [8.471, 0.598, 21.514], [1.458, 5.847, 21.522], [1.238, 9.056, 17.916], [8.538, 1.413, 17.854], [1.937, 6.502, 17.601], [7.284, 3.574, 16.344], [-0.284, 5.88, 23.482], [1.474, 9.84, 23.106], [-0.176, 1.777, 19.876], [8.464, 3.125, 21.712], [8.354, 9.729, 15.145], [-0.657, 0.659, 15.023], [-0.449, 8.68, 15.842], [6.883, 2.962, 18.335], [4.916, 1.754, 17.883], [8.985, 4.721, 14.165], [-0.383, 6.067, 16.588], [6.678, 4.91, 13.192], [1.151, 10.198, 15.913], [6.409, 5.655, 15.034], [3.079, 3.931, 16.323], [8.688, 2.444, 14.735], [5.495, 3.128, 14.216], [5.11, 4.218, 17.896], [6.993, 0.978, 14.832], [8.231, 5.352, 16.077], [8.566, 9.045, 18.068], [5.245, 4.244, 15.856], [4.925, 9.602, 15.65], [3.176, 7.02, 19.852]]}, "run_times": ["melt and quench of 2 cells with the learned potential PET-MAD, 64 runs (164 atoms): 2,049 to 6,253 s each on 4 vCPUs (AMD EPYC, Intel Xeon).", "r²SCAN relaxation in VASP, 128 runs (164 atoms): 1,185 to 4,456 s each on 16 vCPUs (AMD EPYC, Intel Xeon).", "HSE06 single point in VASP, 4 runs (164 atoms): 1,251 to 1,996 s each on 16 vCPUs (AMD EPYC, Intel Xeon)."]}